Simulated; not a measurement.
{"formula": "SrAgAu4", "space_group": "F-43m", "property": "relaxed structure and formation energy", "method": {"name": "r²SCAN", "program": "dft", "known_error": "On alloys and other crystals with few anions or none in our tests, it missed measured formation enthalpies by 0.05 eV per atom and volumes by 1.5% on average. Its competing phases and elements may have used any of our builds. Put on one zero, their energies agreed within 0.13 meV per atom in nine of ten, but about one magnetic run in fifty ended in another state."}, "notes": ["A learned potential took the relaxation's first steps, and DFT finished it. No distortion of lower symmetry was looked for, except any that an order of spins or orbitals brings, so the crystal may be unstable against one.", "The values with spin–orbit coupling rest on a further run, with no atom moved. All the others leave it out.", "The hull is built from a list of measured and predicted phases of these elements, in the same method. Most of those were relaxed by a learned potential and then loosely by DFT, which in a few left the potential's cell as it was.", "In our tests the cohesive energies of 22 transition metals missed by 0.4 eV per atom on average, and a compound carries its elements' errors in proportion.", "The states at the Fermi level are averaged over about 0.1 eV.", "The formation energy is relative to fcc Sr (ferromagnetic in r²SCAN, unlike the real metal; the moments lower that metal by about 8 meV per Sr atom), fcc Ag and fcc Au.", "Our list of phases has no other structure of this formula, so none was compared."], "values": {"formation_energy_eV_per_atom": -0.436, "energy_above_hull_meV_per_atom": 21, "cohesive_energy_eV_per_atom": 3.5, "band_gap_eV": 0.0, "states_at_fermi_level_per_eV_per_atom": 0.32, "unenhanced_sommerfeld_coefficient_mJ_per_K2_per_mol_of_atoms": 0.75, "density_g_per_cm3": 13.21, "volume_Å3_per_atom": 20.59, "magnetic_order": "none", "formation_energy_with_spin_orbit_eV_per_atom": -0.444, "band_gap_with_spin_orbit_eV": 0.0, "states_at_fermi_level_with_spin_orbit_per_eV_per_atom": 0.36, "dimensions_of_bonding": 3, "is_polar": false, "nearest_neighbours_Å": {"Au–Au": 2.78, "Ag–Au": 3.28, "Sr–Au": 3.28}, "neighbours": {"Sr": "12 Au at 3.28 Å and 4 Ag at 3.42 Å", "Ag": "12 Au at 3.28 Å and 4 Sr at 3.42 Å", "Au": "6 Au (3 at 2.78 and 3 at 2.81 Å), 3 Ag at 3.28 Å and 3 Sr at 3.28 Å [icosahedron]"}, "lowest_mixture_of_other_formulas": [{"formula": "SrAu5", "space_group": "P6/mmm", "share_of_atoms": 0.556, "formation_energy_eV_per_atom": -0.482, "structure_is_from": "the Materials Project"}, {"formula": "Ag3Au", "space_group": "Pm-3m", "share_of_atoms": 0.222, "formation_energy_eV_per_atom": -0.059, "structure_is_from": "the Materials Project"}, {"formula": "SrAu2", "space_group": "Imma", "share_of_atoms": 0.222, "formation_energy_eV_per_atom": -0.793, "structure_is_from": "the Materials Project"}], "energy_above_that_mixture_meV_per_atom": 21}, "structure": {"cell": {"a": 7.907}, "sites": [["Sr", "4a", 0, 0, 0], ["Ag", "4c", 0.25, 0.25, 0.25], ["Au", "16e", 0.6244, 0.6244, 0.6244]], "relaxed_in": "r²SCAN", "before_relaxation": {"source": "a calculated one from the Alexandria database", "space_group": "F-43m", "cell": {"a": 7.992}, "sites": [["Sr", "4a", 0, 0, 0], ["Ag", "4c", 0.25, 0.25, 0.25], ["Au", "16e", 0.6245, 0.6245, 0.6245]]}}, "notes_on_the_results": {"notes": ["The relaxed crystal is itself among the listed phases, one from Alexandria.", "No lower state came from starting with parallel spins."]}, "run_times": {"relaxation_and_ground_state": ["The learned potential PET-MAD, first guess at the structure, which DFT may not use (6 atoms): 15 s on 4 vCPUs (AMD EPYC).", "r²SCAN single point, 5 runs (6 atoms): from 8 s (7×7×7 k-mesh, light settings) to 11 s (7×7×7 k-mesh, spin-polarised, light settings) on 4 vCPUs (AMD EPYC), summing to 50 s.", "r²SCAN relaxation (6 atoms, 7×7×7 k-mesh, 4 steps): 13 s on 4 vCPUs (AMD EPYC).", "r²SCAN single point with band energies (6 atoms, 7×7×7 k-mesh, bands at 72 k-points): 19 s on 4 vCPUs (AMD EPYC).", "r²SCAN single point with density of states (6 atoms, 6×6×6 k-mesh, 12×12×12 k-mesh for the density of states): 14 s on 4 vCPUs (AMD EPYC).", "r²SCAN+SOC single point with density of states (6 atoms, 6×6×6 k-mesh, 12×12×12 k-mesh for the density of states): 12 s on 16 vCPUs (AMD EPYC).", "Together these used 11 vCPU-minutes."]}}